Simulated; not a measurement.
{"film": "amorphous SiO₂ of low density", "guest": "Mn", "method": "Plane-wave PAW DFT in our DFT code, at Γ, in fixed periodic cells with one added atom of the guest. Many starts were proposed by a learned potential, and r²SCAN found every structure here, with a cutoff of 330 eV, coarse grids and a held total spin. Energies are single points at those structures, with a free spin and the program's search for lower electronic states, in r²SCAN, r²SCAN+rVV10 and PBEsol at 570 eV, and in HSE06 and DD-PBE0 at 510 eV. (The cutoffs are smooth, and the program's warnings quote their upper ends, 10% higher.) Another method may prefer another site, spin or path than r²SCAN's. DD-PBE0 is PBE0 with 1/ε∞ of exact exchange, here 0.51. A full shell with a wide gap was tested for a magnetic state only in r²SCAN. There is no spin–orbit coupling, and no thermal or zero-point term. A cell's highest filled and lowest empty Kohn–Sham levels are given where they lie at the guest, shifted for its images, which can put them outside the gap.", "cells": "The film is modelled by 5 periodic cells, with no surface, which were chosen from 12 for a low energy and a wide gap. Each was built from chosen groups, with no dangling bond, by Wooten, Winer and Weaire's bond switching on our own rough springs, at a chosen 1.8 g/cm³, so its chemistry is assumed, and a deposited film has more defects. The learned potential PET-MAD-S 1.6 then relaxed each, with or without a brief anneal, and kept whichever of 60 or more local disturbances lowered it, and r²SCAN+rVV10 relaxed it to zero stress. This record uses 2 of them.", "check_against_measurements": "We found no measured energy of solution or charge level to check these against. Ten ions' bonds in silica, two silicate glasses and As₂Se₃ were a mean of 3.7% from those in X-ray absorption, and mostly too long, which missed our mark of 3%. The measured ions have compensating charges nearby, which these lack, and six are in a glass of another composition.", "known_errors": "Cells scatter by a median 0.14 eV, and in 10 trials another seed's first search moved the stablest energy by a mean of 0.15 eV (each about 6% of a typical one), and at worst by 0.65 eV. In cells four times as large, 9 energies at charge +1 moved by a mean of 0.02 eV (about 1%), 16 at +2 by 0.10 eV (2%), and 10 at higher charges by 0.25 eV (5%), and at worst by 0.53 eV. About a tenth of charged sites have a potential that is centred away from the guest, and can be further off. VASP's r²SCAN, at the same structures, differed from 21 energies of solution by a mean of 0.04 eV (1.5%). A search twice as hard found a site over 0.1 eV lower for 16 of 81 charges, and ended that much higher for 3. Real films have rarer and deeper sites, and other defects, than a few small cells do, and their density may differ.", "film_alone": {"atoms_in_a_cell": {"Si": 36, "O": 72}, "density_g_per_cm3": 1.97, "r²SCAN_permittivity_at_Γ_as_a_median_of_three_cells": {"static": 3.31, "optical": 1.98}, "gap_at_Γ_eV": {"r²SCAN": 6.48, "r²SCAN+rVV10": 6.36, "PBEsol": 5.73, "HSE06": 7.53, "DD-PBE0": 10.99}}, "definitions": "An energy of solution is that of moving one atom from its own crystal (Mn started in its antiferromagnetic tetragonal (γ) form, which in r²SCAN and r²SCAN+rVV10 slides to bcc, relaxed in each semilocal method on a dense mesh), or from the vacuum, to the lowest site found in a cell. Any electrons go to or from the middle of that method's gap. A real contact sets another Fermi level, and each eV higher adds the charge × 1 eV, so a negative energy needn't mean that the metal dissolves. A charge is the whole cell's, and needn't be the guest's oxidation state. Its images are corrected by Kumagai and Oba's scheme. Charges from 0 to +2 were tried. A learned potential relaxed over 100 starts in a cell, in its voids and its bonds, and at each charge r²SCAN relaxed the lowest few and some others. The guest replaces no atom, so a slow reaction with the film could end lower. A charge has values only if r²SCAN leaves no loose electron, hole or spin in the film in at least half of the cells, though the film's own bonds may take up or give a pair of electrons. A level under 0 or over the gap lies in a band. Two of the film's atoms count as bonded up to 0.33 Å over their covalent radii's sum, unless both are Si, Ge, B or P and they share two or more N, O or C neighbours. A bond is listed as broken or made only if their distance also changes by over 0.5 Å, and a metal's contacts with metals, Si or Ge aren't listed.", "stablest_charge_at_mid-gap": {"r²SCAN": "+1", "r²SCAN+rVV10": "+1", "PBEsol": "0", "HSE06": "+2", "DD-PBE0": "+2"}, "its_mean_energy_of_solution_eV": {"from_its_crystal": {"r²SCAN": 2.06, "r²SCAN+rVV10": 1.99, "PBEsol": 3.34}, "from_the_free_atom": {"r²SCAN": -1.16, "r²SCAN+rVV10": -1.47, "PBEsol": -1.21, "HSE06": -1.22, "DD-PBE0": -2.24}}, "references'_moments_μB": {"the_free_atom": 5.0, "an_atom_of_its_crystal": {"r²SCAN": 3.7, "r²SCAN+rVV10": 3.7, "PBEsol": 0.9}}, "mean_charge_levels_over_the_valence_edge_eV": {"r²SCAN": {"+2/+1": 3.06, "+1/0": 3.53}, "r²SCAN+rVV10": {"+2/+1": 3.08, "+1/0": 3.54}, "PBEsol": {"+2/0": 2.83}, "HSE06": {"+2/+1": 3.93, "+1/0": 4.46}, "DD-PBE0": {"+2/+1": 6.16, "+1/0": 6.97}}, "methods_agree_on": {"the_stablest_charge": false, "the_sign_from_its_crystal": true, "the_sign_from_the_free_atom": true}, "by_charge": {"0": {"mean_from_its_crystal_eV": {"r²SCAN": 2.36, "r²SCAN+rVV10": 2.34, "PBEsol": 3.34}, "mean_from_the_free_atom_eV": {"r²SCAN": -0.87, "r²SCAN+rVV10": -1.11, "PBEsol": -1.21, "HSE06": -0.36, "DD-PBE0": -0.09}, "r²SCAN_lowest_sites": {"cell 1": {"from_its_crystal_eV": 2.25, "film's_bonds_changed": {"broken": {"Si–O": 1}}, "neighbours_Å": "O 1.88, O 2.30, Si 2.46", "guest's_Bader_charge_e": 1.14, "cell's_moment_μB": 5.0, "guest's_Hirshfeld_moment_μB": 4.62, "highest_filled_level": {"over_the_film's_valence_edge_eV": 3.11, "share_on_the_guest": 0.47}, "lowest_empty_level": {"over_the_film's_valence_edge_eV": 5.72, "share_on_the_guest": 0.77}, "atoms_within_3.6_Å_of_the_guest_xyz": "O 1.63 0.79 -0.49; O -1.01 0.77 1.92; Si 0.66 -2.22 -0.84; O -1.17 2.13 -1.06; O -0.83 -0.36 -3.02; O 1.49 1.27 2.59; Si -2.63 0.91 1.68; Si 0.10 0.71 3.18; O -3.11 -0.42 0.89; Si 2.43 2.15 -0.59; O -0.58 -2.77 -1.80; O 1.96 -2.14 -1.88; Si -0.04 3.01 -1.93; O 1.01 -3.44 0.20"}, "cell 2": {"from_its_crystal_eV": 2.46, "film's_bonds_changed": {"broken": {"Si–O": 1}}, "neighbours_Å": "O 1.92, O 2.36, O 2.43, Si 2.46", "guest's_Bader_charge_e": 1.18, "cell's_moment_μB": 5.0, "guest's_Hirshfeld_moment_μB": 4.63, "highest_filled_level": {"over_the_film's_valence_edge_eV": 3.25, "share_on_the_guest": 0.44}, "lowest_empty_level": {"over_the_film's_valence_edge_eV": 5.68, "share_on_the_guest": 0.82}, "atoms_within_3.6_Å_of_the_guest_xyz": "O 0.27 -0.59 1.81; O -0.11 2.17 -0.93; O 2.33 -0.49 -0.46; Si -1.46 -1.97 0.12; O -0.43 0.80 -3.06; O 1.12 2.74 1.22; Si 2.78 -1.90 0.32; O -0.73 -3.15 1.03; Si 0.21 3.43 0.10; O 1.68 -3.03 0.03; Si 0.04 -0.96 3.33; Si -0.14 2.32 -2.60; O -2.83 -1.74 1.07; O -1.82 -2.79 -1.28"}}}, "+1": {"mean_from_its_crystal_eV": {"r²SCAN": 2.06, "r²SCAN+rVV10": 1.99, "PBEsol": 3.5}, "mean_from_the_free_atom_eV": {"r²SCAN": -1.16, "r²SCAN+rVV10": -1.47, "PBEsol": -1.05, "HSE06": -1.05, "DD-PBE0": -1.57}, "r²SCAN_lowest_sites": {"cell 1": {"from_its_crystal_eV": 1.99, "charge_correction_in_that_eV": 0.47, "film's_bonds_changed": "none", "neighbours_Å": "O 2.33, O 2.36, O 2.45", "guest's_Bader_charge_e": 0.93, "cell's_moment_μB": 6.0, "guest's_Hirshfeld_moment_μB": 5.58, "highest_filled_level": {"over_the_film's_valence_edge_eV": 2.17, "share_on_the_guest": 0.7}, "lowest_empty_level": {"over_the_film's_valence_edge_eV": 4.02, "share_on_the_guest": 0.93}, "atoms_within_3.6_Å_of_the_guest_xyz": "O 1.34 -1.49 -1.20; O 1.63 1.70 -0.18; O 1.30 0.42 2.04; O 0.85 -2.71 1.04; Si 2.08 1.73 1.41; Si 1.68 -2.88 -0.35; O 1.14 0.28 -3.16; Si 1.23 -1.31 -2.86; O -1.20 2.70 1.86"}, "cell 2": {"from_its_crystal_eV": 2.13, "charge_correction_in_that_eV": 0.49, "film's_bonds_changed": "none", "neighbours_Å": "O 2.31, O 2.54, O 2.62", "guest's_Bader_charge_e": 0.95, "cell's_moment_μB": 6.0, "guest's_Hirshfeld_moment_μB": 5.63, "highest_filled_level": {"over_the_film's_valence_edge_eV": 1.83, "share_on_the_guest": 0.7}, "lowest_empty_level": {"over_the_film's_valence_edge_eV": 3.75, "share_on_the_guest": 0.94}, "atoms_within_3.6_Å_of_the_guest_xyz": "O -0.95 2.05 -0.47; O 2.35 0.90 -0.33; O -2.36 0.56 0.98; O 2.01 0.46 2.12; Si -2.44 2.03 0.24; Si 3.14 0.29 0.97; O 1.20 2.72 -1.77; Si -0.27 3.24 -1.42"}}}, "+2": {"mean_from_its_crystal_eV": {"r²SCAN": 2.24, "r²SCAN+rVV10": 2.09, "PBEsol": 3.42}, "mean_from_the_free_atom_eV": {"r²SCAN": -0.98, "r²SCAN+rVV10": -1.37, "PBEsol": -1.13, "HSE06": -1.22, "DD-PBE0": -2.24}, "r²SCAN_lowest_sites": {"cell 1": {"from_its_crystal_eV": 2.26, "charge_correction_in_that_eV": 1.7, "film's_bonds_changed": "none", "neighbours_Å": "O 2.15, O 2.16, O 2.29, O 2.31, O 2.37", "guest's_Bader_charge_e": 1.59, "cell's_moment_μB": 5.0, "guest's_Hirshfeld_moment_μB": 4.68, "lowest_empty_level": {"over_the_film's_valence_edge_eV": 2.26, "share_on_the_guest": 0.9}, "atoms_within_3.6_Å_of_the_guest_xyz": "O -0.80 1.73 1.01; O 1.79 0.50 -1.11; O 1.02 -1.64 1.21; O -2.21 -0.23 0.63; O -0.43 0.40 -2.29; O -1.33 -2.54 0.62; Si 1.17 0.62 -2.67; Si -2.42 1.30 1.17; Si -2.27 -1.60 1.54; Si 0.19 -3.07 0.82; Si 3.40 0.45 -0.54; O 3.36 -0.63 0.65; Si 2.64 -1.60 1.74; O -1.55 -1.30 2.97; Si -0.22 3.07 1.87"}, "cell 2": {"from_its_crystal_eV": 2.22, "charge_correction_in_that_eV": 1.76, "film's_bonds_changed": "none", "neighbours_Å": "O 2.13, O 2.19, O 2.21, O 2.32, O 2.43", "guest's_Bader_charge_e": 1.59, "cell's_moment_μB": 5.0, "guest's_Hirshfeld_moment_μB": 4.67, "lowest_empty_level": {"over_the_film's_valence_edge_eV": 2.19, "share_on_the_guest": 0.91}, "atoms_within_3.6_Å_of_the_guest_xyz": "O 1.40 1.24 -1.01; O -1.85 -1.14 -0.25; O 0.98 -0.05 1.98; O 0.69 -2.13 0.60; O -2.04 1.31 0.11; Si 0.93 -1.70 2.20; O -1.36 1.38 -2.32; Si -3.05 0.02 -0.15; Si -1.80 2.39 -1.12; Si 1.00 2.80 -1.54; O -0.43 3.21 -0.86; Si 2.99 0.74 -1.33; O 1.66 2.43 1.62; O -0.59 -3.08 -1.43; O 2.64 -0.57 -2.16; Si 1.93 1.19 2.64; Si 0.72 -3.38 -0.53; Si -2.07 -2.62 -1.04"}}}}, "doubts": ["The cells are too small for a higher charge, which may be stabler.", "Some of these results are doubtful; see the notes after them."], "notes_on_the_results": {"doubts": ["No lower charge than the stablest was tried."]}, "run_times": ["the guest's starting places, by geometry alone, 2 runs: 9 to 11 s each on 4 vCPUs (AMD EPYC 9755).", "relaxations with a learned potential, and not DFT, 12 runs (109 atoms): 4 to 26 s each on one shared H100.", "relaxations at each charge, in r²SCAN at the searches' cutoff, in our DFT code, 2 runs (109 atoms): 203 to 232 s each on one H100.", "single points in r²SCAN, then r²SCAN+rVV10, then PBEsol, with the search for lower states, in our DFT code, 8 runs (108 to 109 atoms): 68 to 320 s each on 8 vCPUs (AMD EPYC, AMD EPYC 9755, Intel Xeon).", "single points in HSE06, then DD-PBE0, with the search for lower states, in our DFT code, 2 runs (108 atoms): 13 to 14 s each on one H200.", "single points in HSE06, then DD-PBE0, with the search for lower states, in our DFT code, 6 runs (109 atoms): 27 to 42 s each on one H100.", "relaxations of the film with the guest taken out, in r²SCAN at the searches' cutoff, in our DFT code, 2 runs (108 atoms): 164 to 203 s each on 4 vCPUs (AMD EPYC 9755).", "relaxations at each charge, in r²SCAN at the searches' cutoff, in our DFT code (109 atoms): 1,281 s on 4 vCPUs (AMD EPYC 9755).", "the free atom in r²SCAN, in our DFT code (1 atoms): 28 s on 8 vCPUs (AMD EPYC).", "the free atom in r²SCAN+rVV10, in our DFT code (1 atoms): 37 s on 8 vCPUs (AMD EPYC).", "the free atom in PBEsol, in our DFT code (1 atoms): 21 s on 8 vCPUs (AMD EPYC).", "the free atom in HSE06, in our DFT code (1 atoms): 31 s on 8 vCPUs (AMD EPYC).", "the free atom in DD-PBE0, in our DFT code (1 atoms): 77 s on 8 vCPUs (AMD EPYC 9755).", "the guest's own crystal, relaxed in r²SCAN, in our DFT code (2 atoms): 22 s on 8 vCPUs (AMD EPYC).", "the guest's own crystal, relaxed in r²SCAN+rVV10, in our DFT code (2 atoms): 30 s on 8 vCPUs (AMD EPYC).", "the guest's own crystal, relaxed in PBEsol, in our DFT code (2 atoms): 14 s on 8 vCPUs (AMD EPYC)."]}